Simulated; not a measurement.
{"formula": "CaLa2ZrO6", "space_group": "R-3", "property": "electronic permittivity and Born charges", "method": {"name": "HSE06 perturbation theory, with the ions held, on the structure from r²SCAN", "program": "dft", "known_error": "In our tests of HSE06 on 19 crystals without moments, the electronic permittivity was typically 2% from the measured one, and at worst 35% too low."}, "notes": ["The indices and the reflectance, at normal incidence, hold well below the gap and above the vibrations, and the polarisability is by Clausius and Mossotti's relation. A single permittivity is a mean over directions, and the single index and the reflectance follow from the mean electronic permittivity. The principal indices are listed lowest first, and the birefringence is their spread.", "Tensors have x along a and y in the plane of a and b, and a Born tensor is that of the atom at its site's listed position, with a row for each direction of the field.", "The structure's stability wasn't tested in HSE06.", "The remaining notes are on the crystal's structure and ground state.", "The gap in r²SCAN is typically 20 to 30% too narrow, by our tests."], "values": {"electronic_permittivity": 4.02, "refractive_index": 2.0, "principal_refractive_indices": [1.971, 2.02, 2.02], "birefringence": 0.05, "reflectance_below_the_gap": 0.112, "electronic_polarisability_Å3_per_formula_unit": 17.8, "electronic_permittivity_tensor": [[4.08, 0, 0], [0, 4.08, 0], [0, 0, 3.88]], "born_charges_e": [{"site": "Ca", "mean": 2.52, "tensor": [[2.73, -0.05, 0], [0.05, 2.73, 0], [0, 0, 2.11]]}, {"site": "La", "mean": 4.05, "tensor": [[4.36, 0.2, 0], [-0.2, 4.36, 0], [0, 0, 3.44]]}, {"site": "Zr", "mean": 5.07, "tensor": [[4.82, -0.53, 0], [0.53, 4.82, 0], [0, 0, 5.56]]}, {"site": "O", "mean": -2.62, "tensor": [[-2.83, 0.55, 0.27], [0.49, -2.6, -0.49], [0.37, -0.51, -2.42]]}]}, "structure": {"cell": {"a": 5.985, "c": 14.381}, "sites": [["Ca", "3a", 0, 0, 0], ["La", "6c", 0, 0, 0.2661], ["Zr", "3b", 0, 0, 0.5], ["O", "18f", 0.04, 0.2999, 0.5868]], "relaxed_in": "r²SCAN", "starting_structure": "a calculated one from the Alexandria database"}, "ground_state": {"method": "r²SCAN", "program": "dft", "energy_above_hull_meV_per_atom": 39, "magnetic_order": "none"}, "run_times": {"this_property": ["HSE06 single point (10 atoms, 16 k-points): 4 s on 16 vCPUs (AMD EPYC).", "HSE06 DFPT permittivity and Born charges with their ground state (10 atoms, 16 k-points, further k-points of its own for the field's response): 22 s on 16 vCPUs (AMD EPYC).", "Together these used 6.9 vCPU-minutes."]}}